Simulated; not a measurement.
{"formula": "CsDy2CuS4", "space_group": "Cmcm", "property": "refractive index and optical absorption", "method": {"name": "r²SCAN by independent particles, moved to HSE06's gap, without excitons, local fields, phonons or spin–orbit coupling", "program": "our DFT code", "known_error": "We have no test with 4f electrons held in the core, and in our tests on 54 other crystals with direct gaps over 1.2 eV, it missed the refractive index measured below the gap by 3% on average."}, "notes": ["The 4f electrons of Dy are held in the core, so every transition from or to them is missing, and the real crystal can absorb light below these onsets.", "The onsets share the error of HSE06's gap. In our tests on 80 compounds of Cu or Ag, HSE06 missed the measured gap by 0.35 eV on average, and was usually too narrow.", "Coordinates of k are in the reciprocal axes of the conventional cell.", "The remaining notes are on the crystal's structure and ground state.", "Dy is calculated as trivalent, with its 4f electrons held in the core, so their moment and levels are left out. Its PAW file is pslibrary's, regenerated with an added f projector that was set by agreement with VASP.", "r²SCAN puts Cu's and Ag's filled d levels too high, so such a compound's gap is typically 0.6 to 1.1 eV too narrow, and can close."], "caution": "Some of these results are doubtful; see the notes after them.", "values": {"refractive_index_at_long_wavelengths": 2.37, "electronic_permittivity": 5.63, "refractive_index_at_589_nm": 2.53, "refractive_index_at_589_nm_by_polarisation": {"along a": 2.56, "along b": 2.45, "along c": 2.6}, "birefringence_at_long_wavelengths": 0.12, "birefringence_at_589_nm": 0.146, "abbe_number": null, "onset_of_direct_absorption_at_1_per_μm_eV": 3.35, "onset_above_band_gap_eV": 1.37, "onset_of_direct_absorption_at_10_per_μm_eV": 3.58, "direct_absorption_at_589_nm_per_μm": 0.35, "efficiency_of_an_ideal_solar_cell_0.5_μm_thick_by_direct_absorption_percent": 9.9}, "structure": {"cell": {"a": 3.995, "b": 14.025, "c": 13.821}, "sites": [["Cs", "4c", 0, 0.1052, 0.25], ["Dy", "8f", 0, 0.3658, 0.061], ["Cu", "4c", 0, 0.8306, 0.25], ["S", "4a", 0, 0, 0], ["S", "4c", 0, 0.4161, 0.25], ["S", "8f", 0, 0.2561, 0.6057]], "relaxed_in": "r²SCAN", "starting_structure": "a calculated one from the Alexandria database"}, "ground_state": {"method": "r²SCAN", "program": "our DFT code", "energy_above_hull_meV_per_atom": 0, "magnetic_order_without_4f_moments": "none"}, "notes_on_the_results": {"notes": ["Every transition is moved up by 0.75 eV, which makes the least direct gap 2.03 eV, as in HSE06. The band gap in HSE06 is 1.98 eV, and without phonons nothing is absorbed between the two.", "The transition across r²SCAN's least direct gap, at the zone-boundary point k = (0, 1, 0), is forbidden or nearly so: its Kane energy 2|p|²/m is under 0.01 eV. The first transition at that point whose mean Kane energy is 1 eV or more lies 2.05 eV higher.", "Direct absorption that is under 1 per μm, but can still matter in a thick piece, begins at the least direct gap of 2.03 eV.", "Some polarisation reaches 1 per μm at 2.32 eV, but from 2.77 to 3.34 eV none does, and only at 3.44 eV do they all. By axis, it is first reached at 2.32 eV along a, 3.34 eV along b and 3.44 eV along c. In between, the strongest absorption falls back to 0.73 per μm, at 3.12 eV.", "Up to 9 eV, the mean ε₂, smoothed by 0.1 eV, has peaks of 6.7 at 4.1 eV and 6.5 at 8.4 eV.", "Light of 589 nm lies above the direct gap, so the index there is the real part of a complex one, which we haven't tested and which can change fast with the wavelength. The mean index rises by 0.0991 from 656 to 486 nm, for an Abbe number of 15.5, which doesn't count, since the crystal absorbs at or near those wavelengths.", "Sunlight (AM1.5G) offers 15.0 mA/cm² above the band gap of 1.98 eV, of which a film 500 nm thick on a mirror, with no reflection at its front, absorbs 6.5. With only the radiative loss of a perfect absorber with that gap, a film's efficiency would be 9.9%.", "A weaker band lies below the main absorption, and the onset at 1 per μm may be either's."]}, "run_times": {"this_property": ["Our DFT code, HSE06 single point with band energies (16 atoms, 40 k-points, bands at 3 k-points): 2.4 min on 32 vCPUs (Intel Xeon).", "Our DFT code, r²SCAN single point with independent-particle optics (16 atoms, 48 k-points, 24-point k-mesh for the optics, 166 bands, k·p interpolation between the k-points): 3.3 min on 4 vCPUs (Intel Xeon).", "Our DFT code, r²SCAN single point with independent-particle optics (16 atoms, 48 k-points, 1 k-point for the optics, 44 empty bands): 71 s on 4 vCPUs (Intel Xeon).", "Together these used 94 vCPU-minutes."]}}